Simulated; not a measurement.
{"formula": "MnSc3N4", "space_group": "Cmmm", "property": "band gap", "method": {"name": "HSE06, without phonons or spin–orbit coupling", "program": "dft", "known_error": "In our tests on 44 magnetic insulators of 3d metals, HSE06 missed the measured gap, mostly an edge of absorption, by 0.7 eV on average, and was usually too wide."}, "notes": ["Whether the gap is direct is judged in the zone of the magnetic cell, which is twice as large as the crystal's primitive cell and folds its bands.", "HSE06 can hold up moments and open a false gap in a compound that is really a metal, as many with one d electron or a mixed valence are.", "The remaining notes are on the crystal's structure and ground state.", "r²SCAN can give a metal moments that are too large, or that the real one lacks, and can choose the wrong order."], "caution": "The crystal's structure or ground state is in some doubt; see the notes after the results.", "structure": {"cell": {"a": 6.325, "b": 8.639, "c": 3.192}, "sites": [["Mn", "2a", 0, 0, 0], ["Sc", "2b", 0.5, 0, 0], ["Sc", "4f", 0.25, 0.25, 0.5], ["N", "4h", 0.2549, 0, 0.5], ["N", "4i", 0, 0.2394, 0]], "relaxed_in": "r²SCAN", "starting_structure": "a calculated one from the Alexandria database"}, "values": {"band_gap_eV": 0.6, "gap_type": "indirect", "least_direct_gap_eV": 1.18}, "ground_state": {"method": "r²SCAN", "program": "dft", "energy_above_hull_meV_per_atom": 70, "band_gap_eV": 0.0, "magnetic_order": "antiferromagnetic"}, "notes_on_the_results": {"notes": ["The structure was relaxed as a metal's, since r²SCAN leaves it no gap.", "The remaining notes are on the crystal's structure and ground state.", "The ground state's bands, in r²SCAN, touch or overlap only slightly, and that functional can close a real gap."]}, "run_times": {"this_property": ["HSE06 single point with band energies, 2 runs (16 atoms, 108 k-points, bands at 8 k-points, spin-polarised): 45 to 60 s each on 16 vCPUs (AMD EPYC).", "PBEsol+U single point, 2 runs (16 atoms, 20 k-points, spin-polarised): 8 to 10 s each on 4 vCPUs (AMD EPYC).", "PBEsol+U search for the lowest filling of the orbitals (16 atoms, 20 k-points, spin-polarised, light settings): 9 s on 4 vCPUs (AMD EPYC).", "Together these used 30 vCPU-minutes."]}}